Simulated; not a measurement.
{"formula": "LaZnSi", "space_group": "Pmmm", "property": "relaxed structure and formation energy", "method": {"name": "r²SCAN", "program": "dft", "known_error": "On alloys and other crystals with few anions or none in our tests, it missed measured formation enthalpies by 0.05 eV per atom and volumes by 1.5% on average. Its competing phases and elements may have used any of our builds. Put on one zero, their energies agreed within 0.13 meV per atom in nine of ten, but about one magnetic run in fifty ended in another state."}, "notes": ["A learned potential took the relaxation's first steps, and DFT finished it. No distortion of lower symmetry was looked for, except any that an order of spins or orbitals brings, so the crystal may be unstable against one.", "The hull is built from a list of measured and predicted phases of these elements, in the same method. Most of those were relaxed by a learned potential and then loosely by DFT, which in a few left the potential's cell as it was.", "The states at the Fermi level are averaged over about 0.1 eV.", "A label such as La1 counts that element's sites, in the structure's order.", "The formation energy is relative to double hcp La, hcp Zn and diamond Si."], "caution": "Some of these results are doubtful; see the notes after them.", "structure": {"cell": {"a": 4.206, "b": 4.415, "c": 7.256}, "sites": [["La", "1a", 0, 0, 0], ["La", "1d", 0.5, 0, 0.5], ["Zn", "2r", 0, 0.5, 0.3301], ["Si", "2t", 0.5, 0.5, 0.164]], "relaxed_in": "r²SCAN", "before_relaxation": {"source": "a calculated one from the Alexandria database", "space_group": "Pmmm", "cell": {"a": 4.221, "b": 4.371, "c": 7.305}, "sites": [["La", "1a", 0, 0, 0], ["La", "1d", 0.5, 0, 0.5], ["Zn", "2r", 0, 0.5, 0.3297], ["Si", "2t", 0.5, 0.5, 0.163]]}}, "values": {"formation_energy_eV_per_atom": -0.701, "energy_above_hull_meV_per_atom": 22, "cohesive_energy_eV_per_atom": 4.06, "band_gap_eV": 0.0, "states_at_fermi_level_per_eV_per_atom": 0.58, "unenhanced_sommerfeld_coefficient_mJ_per_K2_per_mol_of_atoms": 1.36, "density_g_per_cm3": 5.73, "volume_Å3_per_atom": 22.46, "magnetic_order": "ferromagnetic", "kind_of_order_is_decided_in_this_method": false, "net_moment_μB_per_formula_unit": 0.17, "dimensions_of_bonding": 3, "is_polar": false, "nearest_neighbours_Å": {"Si–Si": 2.38, "Zn–Si": 2.42, "La–Zn": 3.26}, "neighbours": {"La1": "4 Zn at 3.26 Å and 8 Si at 3.27 Å", "La2": "8 Zn at 3.29 Å and 4 Si at 3.29 Å", "Zn": "2 Si at 2.42 Å, 1 Zn at 2.47 Å and 6 La (2 at 3.26 and 4 at 3.29 Å)", "Si": "1 Si at 2.38 Å, 2 Zn at 2.42 Å and 6 La (4 at 3.27 and 2 at 3.29 Å)"}, "lowest_mixture_of_other_formulas": [{"formula": "La3Zn2Si4", "space_group": "C2/m", "share_of_atoms": 0.5, "formation_energy_eV_per_atom": -0.773, "structure_is_from": "Alexandria"}, {"formula": "La3Zn4Si2", "space_group": "C2/m", "share_of_atoms": 0.5, "formation_energy_eV_per_atom": -0.594, "structure_is_from": "Alexandria"}], "energy_above_that_mixture_meV_per_atom": -17}, "notes_on_the_results": {"notes": ["Its moments are too faint for the states to be ranked, so the kind of order isn't decided.", "The crystal lies 22 meV per atom above another structure of this formula, one built by analogy with a form of LaZnSn, in space group P6_3/mmc. That structure has a formation energy of −0.723 eV per atom and 22.6 Å³ per atom, and is listed with 12 atoms in its primitive cell. On its own mesh of k-points, that structure's gap is zero in r²SCAN.", "DFT often gives a metal weak moments that the real one lacks, so this one's may not be real."]}, "run_times": {"relaxation_and_ground_state": ["The learned potential PET-MAD, first guess at the structure, which DFT may not use (6 atoms): 16 s on 4 vCPUs (AMD EPYC).", "r²SCAN single point, 14 runs: from 10 s (6 atoms, 252 k-points, light settings) to 56 s (6 atoms, 640 k-points, spin-polarised) on 4 vCPUs (Intel Xeon), summing to 5.2 min.", "r²SCAN relaxation (6 atoms, 280 k-points, spin-polarised, 6 steps): 25 s on 16 vCPUs (Intel Xeon).", "r²SCAN single point with band energies (6 atoms, 640 k-points, bands at 290 k-points, spin-polarised): 28 s on 16 vCPUs (Intel Xeon).", "Together these used 36 vCPU-minutes."]}}